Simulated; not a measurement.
{"conductor": "Ru (hcp)", "boundary": "Σ7 (21-30)[0001] symmetric tilt boundary", "disorientation_deg": 21.8, "guest": "Cl", "series": ["The resistance that guests add to the Σ7 (21-30)[0001] symmetric tilt boundary of Ru (hcp)", "The resistance that Cl adds to conductors' grain boundaries"], "method": "Landauer transmission at zero bias between two semi-infinite perfect crystals, from plane-wave PAW DFT in our DFT code, in r²SCAN, PBEsol and LAK (the meta-GGA of Lebeda, Aschebrock and Kümmel), all on one structure. The junction's potential comes from a slab of 109 atoms, with about 15 Å or more of each crystal, k-points that span 38 Å or more, a Gaussian smearing of 0.1 eV and no search for lower electronic states. The program then solved that slab again with Fermi–Dirac occupations at 300 K, on k-points that it chose for an error of 1% in the resistance (408 inequivalent ones in r²SCAN, where the table of runs counts the first run's). Each crystal's potential comes from a bulk run of its own. The plane waves fade out smoothly around 450 eV in r²SCAN, 390 eV in PBEsol and 570 eV in LAK. The conductance per area, G, is averaged over the electrons' energies at 300 K, with the atoms at rest, and is summed over 770 inequivalent k-points in r²SCAN, which the program refined. With G₁ and G₂ the perfect crystals' ballistic conductances, the specific resistance is 1/G − (1/G₁ + 1/G₂)/2, a formula that takes the arriving electrons' directions to be randomised. 1 fΩ m² is 10⁻¹⁵ Ω m². Those sizes and methods are of the cell with 3.28 guests per nm². The clean boundary has the same cutoffs, in its own repeat.", "structure_found_by": "The clean boundary is flat, ordered and at 0 K. 1,330 trials on interatomic potentials, ranked by the learned potential PET-MAD, proposed its forms. r²SCAN relaxed the best in a periodic bicrystal, whose boundaries are about 12 Å apart, and this is the lowest that ended soundly, or the simplest that ties with it. It was then set between two perfect crystals at r²SCAN's lattice, which were held at the offset of that bicrystal's grains, and r²SCAN relaxed the 18 Å between them again, in a slab with about 7 Å or more of each. At 1.64 guests per nm², a learned potential proposed the guest's sites, r²SCAN relaxed 6 of them, and the lowest sound one was taken. Each denser cell starts from that site in a smaller repeat, with no new search, so it needn't be the lowest form at its coverage, and whether it would form wasn't calculated. Every cell was relaxed as a bicrystal with guests at one of its two boundaries, whose grains could part and slide, and then between perfect crystals as the clean one was. The guests are an ordered array, and not a random one. The dilute guest had no moment over 0.1 μB, so no cell has spin.", "tests": "On 15 ordered grain boundaries in 11 conductors, 25 Å of each crystal in the slab changed the resistance by at most 0.5%. Relaxing a region about 10 Å thicker around each of those boundaries changed its resistance by at most 2%. As a second code, SIESTA with TBtrans repeated 200 of our smaller ordered boundaries in PBEsol, on the same structures and by the same formula. Of those, 95 had a guest, and 183 were drawn at random. It gave no result on 2 more. Our DFT code's whole resistance differed from SIESTA's by a median 1.3%, and by at most 20%. In seven null tests, in which the guest was the host's own atom in a shaken supercell, the resistance came within 1.5% of the clean boundary's, and our margin for a real change is twice that. Without the refined run, what the guests add in the main method moved by a median 0.2% of the clean boundary's resistance, and by at most 3%, in 51 cells of 19 cases. A null test at copper's coherent twin was then 3.6% off, so without that run the margin is 7% at a boundary that reflects under a tenth.", "lab_check": "We found no usable measurement of what a known amount of an impurity adds to a boundary's resistance. On elemental metals' clean boundaries this method missed its lab check, as in earlier studies, since real polycrystals resisted up to several times as much.", "the_dilute_site": {"about": "In r²SCAN, PBEsol and RPBE, on r²SCAN's structures, scaled to each method's lattice, at a fixed length and at 0 K. A negative energy favours the boundary over the guest's lowest site in the bulk. In 20 tests, twice the area moved such an energy by about 0.04 eV on average (3 to 6% of the mean size), and by 0.2 eV at most. The lab check above isn't of these energies.", "sort": "in place of Ru", "distance_from_the_boundary's_plane_A": 0.42, "segregation_energy_eV": {"r²SCAN": -2.16, "PBEsol": -2.1, "RPBE": -1.91}}, "by_coverage": [{"guests_per_nm2": 1.64, "guests'_spacing_along_their_rows_and_between_those_A": [8.3, 7.3], "doubts": ["Some of these results are doubtful; see the notes after them."], "results": {"r²SCAN": {"specific_resistance_fOhm_m2": 0.757, "conductance_per_fOhm_m2": 0.6951, "perfect_crystal's_ballistic_conductance_per_fOhm_m2": 1.47, "percent_of_channels_reflected": 52.6, "program's_estimate_of_the_k_sum's_error_in_the_conductance_percent": 0.7}, "PBEsol": {"specific_resistance_fOhm_m2": 0.76, "conductance_per_fOhm_m2": 0.6918, "perfect_crystal's_ballistic_conductance_per_fOhm_m2": 1.46, "percent_of_channels_reflected": 52.6, "program's_estimate_of_the_k_sum's_error_in_the_conductance_percent": 0.7}, "LAK": {"specific_resistance_fOhm_m2": 0.763, "conductance_per_fOhm_m2": 0.6931, "perfect_crystal's_ballistic_conductance_per_fOhm_m2": 1.47, "percent_of_channels_reflected": 52.9, "program's_estimate_of_the_k_sum's_error_in_the_conductance_percent": 0.8}}, "clean_boundary's_specific_resistance_fOhm_m2": {"r²SCAN": 0.576, "PBEsol": 0.58, "LAK": 0.579}, "added_resistance_fOhm_m2": {"r²SCAN": 0.181, "PBEsol": 0.18, "LAK": 0.183}, "added_as_percent_of_the_clean": {"r²SCAN": 31, "PBEsol": 31, "LAK": 32}, "agreement": "All 3 methods with a value have it raise the resistance, by 31% to 32%.", "in_r²SCAN": {"guest's_neighbours_within_1.25_times_its_shortest_bonds_A": {"Ru": [2.23, 2.31, 2.35, 2.36, 2.51, 2.84]}, "widening_over_the_clean_boundary_A": -0.01, "grains'_slide_from_the_start_A": 0.08, "largest_change_in_a_distance_under_3.5_A_from_the_start_A": 0.05, "guest's_Bader_charge_e": -0.54}, "notes_on_the_results": {"doubts": ["In LAK this cell or the clean one lacks the second, refined self-consistent run, so their difference is less sure."]}}, {"guests_per_nm2": 3.28, "guests'_spacing_along_their_rows_and_between_those_A": [4.3, 7.2], "doubts": ["Some of these results are doubtful; see the notes after them."], "results": {"r²SCAN": {"specific_resistance_fOhm_m2": 0.992, "conductance_per_fOhm_m2": 0.597, "perfect_crystal's_ballistic_conductance_per_fOhm_m2": 1.46, "percent_of_channels_reflected": 59.2, "program's_estimate_of_the_k_sum's_error_in_the_conductance_percent": 0.8}, "PBEsol": {"specific_resistance_fOhm_m2": 0.99, "conductance_per_fOhm_m2": 0.5968, "perfect_crystal's_ballistic_conductance_per_fOhm_m2": 1.46, "percent_of_channels_reflected": 59.1, "program's_estimate_of_the_k_sum's_error_in_the_conductance_percent": 0.8}, "LAK": {"specific_resistance_fOhm_m2": 1.01, "conductance_per_fOhm_m2": 0.5925, "perfect_crystal's_ballistic_conductance_per_fOhm_m2": 1.46, "percent_of_channels_reflected": 59.6, "program's_estimate_of_the_k_sum's_error_in_the_conductance_percent": 0.8}}, "clean_boundary's_specific_resistance_fOhm_m2": {"r²SCAN": 0.576, "PBEsol": 0.58, "LAK": 0.579}, "added_resistance_fOhm_m2": {"r²SCAN": 0.416, "PBEsol": 0.409, "LAK": 0.426}, "added_as_percent_of_the_clean": {"r²SCAN": 72, "PBEsol": 71, "LAK": 73}, "agreement": "All 3 methods with a value have it raise the resistance, by 71% to 73%.", "in_r²SCAN": {"guest's_neighbours_within_1.25_times_its_shortest_bonds_A": {"Ru": [2.22, 2.3, 2.31, 2.31, 2.57]}, "widening_over_the_clean_boundary_A": 0.0, "grains'_slide_from_the_start_A": 0.41, "largest_change_in_a_distance_under_3.5_A_from_the_start_A": 0.27, "guest's_Bader_charge_e": -0.54}, "notes_on_the_results": {"doubts": ["From its start at the searched site the grains slid by 0.4 Å, and neighbours' distances changed by up to 0.3 Å. So the boundary has changed its form, and the added resistance includes that."]}}], "the_boundary": {"about": "In r²SCAN, for the clean boundary in the periodic bicrystal. A bond joins atoms within 3.24 Å. An atom is disturbed if its neighbours lie, as a root mean square, over a tenth of the shortest bond from their places in either grain.", "lattice_constants_A": [2.704, 2.704, 4.262], "energy_J_m2": 1.841, "excess_volume_A3_per_A2": 0.29, "repeat's_area_A2": 30.5, "the_boundary's_plane_is": "no mirror or glide plane", "disturbed_atoms_per_nm2": 32.8, "net_bonds_missing_per_nm2": 9.8, "shortest_distances_A": {"bicrystal": {"Ru–Ru": 2.38}, "bulk": {"Ru–Ru": 2.64}}}, "structure_at_3.28_guests_per_nm2": {"guest's_place_among_the_atoms_between_counted_from_0": 19, "repeat_in_the_plane_A": [[4.2623, 0.0, 0.0], [0.0, 7.1544, 0.0]], "lower_crystal": {"fills_the_heights_below_A": 3.181, "vectors_A": [[4.2623, 0.0, 0.0], [0.0, 7.1544, 0.0], [0.0, -2.5551, 0.8851]], "atoms_A": [["Ru", 1.074, 1.722, 5.689], ["Ru", 3.205, 3.255, 5.984]]}, "atoms_between_A": [["Ru", 3.205, 3.762, 3.324], ["Ru", 1.075, 6.827, 3.917], ["Ru", 3.205, 1.205, 4.205], ["Ru", 1.074, 4.271, 4.802], ["Ru", 3.205, 5.812, 5.097], ["Ru", 1.077, 1.714, 5.68], ["Ru", 3.206, 3.246, 5.982], ["Ru", 1.075, 6.318, 6.579], ["Ru", 3.213, 0.702, 6.886], ["Ru", 1.069, 3.764, 7.465], ["Ru", 3.21, 5.293, 7.716], ["Ru", 1.075, 1.238, 8.366], ["Ru", 3.211, 2.746, 8.664], ["Ru", 1.096, 5.825, 9.159], ["Ru", 3.204, 0.176, 9.456], ["Ru", 1.049, 3.224, 10.157], ["Ru", 3.227, 4.761, 10.371], ["Ru", 1.132, 0.738, 10.989], ["Ru", 3.125, 2.19, 11.341], ["Cl", 4.217, 6.223, 11.868], ["Ru", 2.729, 4.324, 12.744], ["Ru", 0.756, 2.758, 12.89], ["Ru", 2.715, 6.991, 13.44], ["Ru", 0.671, 5.369, 13.884], ["Ru", 2.847, 2.306, 14.367], ["Ru", 0.651, 0.815, 14.695], ["Ru", 2.794, 4.886, 15.309], ["Ru", 0.667, 3.344, 15.549], ["Ru", 2.802, 0.261, 16.136], ["Ru", 0.66, 5.892, 16.454], ["Ru", 2.795, 2.822, 17.019], ["Ru", 0.668, 1.281, 17.317], ["Ru", 2.796, 5.384, 17.938], ["Ru", 0.667, 3.844, 18.219], ["Ru", 2.8, 0.782, 18.804], ["Ru", 0.67, 6.407, 19.115], ["Ru", 2.801, 3.334, 19.69], ["Ru", 0.668, 1.803, 19.985], ["Ru", 2.8, 5.893, 20.58], ["Ru", 0.668, 4.357, 20.867], ["Ru", 2.8, 1.293, 21.463]], "upper_crystal": {"fills_the_heights_above_A": 21.61, "vectors_A": [[-4.2623, 0.0, 0.0], [0.0, -7.1544, 0.0], [0.0, 2.5551, 0.8851]], "atoms_A": [["Ru", 2.8, 5.384, 17.922], ["Ru", 0.669, 3.851, 18.217]]}}, "run_times": ["r²SCAN relaxation between two leads, in our DFT code, 3 runs (73 to 146 atoms): 12 to 25 s each on one H200.", "r²SCAN relaxation of a bicrystal and its third vector, in our DFT code, 2 runs (108 atoms): 14 to 17 s each on one H200.", "r²SCAN transmission in our DFT code, 2 runs (109 to 218 atoms): 574 to 4,450 s each on one H200.", "PBEsol transmission in our DFT code, 3 runs (109 to 218 atoms): 215 to 2,971 s each on one H200.", "transmission in our DFT code, with no result as it passed its time limit: 7,204 s on one H200.", "LAK transmission in our DFT code, in which at least one calculation stopped for want of memory (218 atoms): 758 s on 32 vCPUs (AMD EPYC).", "LAK transmission in our DFT code, 2 runs (109 to 218 atoms): 276 to 2,544 s each on one H200.", "r²SCAN transmission in our DFT code (109 atoms): 296 s on one H100.", "LAK transmission in our DFT code (109 atoms): 543 s on one H100.", "r²SCAN relaxation of a bicrystal and its third vector, in our DFT code, 2 runs (54 atoms): 72 to 179 s each on 16 vCPUs (AMD EPYC)."]}